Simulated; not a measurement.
{"formula": "Na3LiU2S6", "space_group": "C2/m", "property": "magnetic ground state among collinear orders", "method": {"name": "r²SCAN", "program": "dft", "known_error": "On compounds of Ce, Yb and the actinides in our tests, it told rightly whether a magnet has a net moment or is an antiferromagnet in 29 of 41, and gave moments to 30 of 43 that have no magnetic order. Its competing phases and elements may have used any of our builds. Put on one zero, their energies agreed within 0.13 meV per atom in nine of ten, but about one magnetic run in fifty ended in another state."}, "notes": ["The moments are spins alone, and a site's is that within a sphere whose radius is about 0.4 of its atom's shortest bond.", "A label such as S1 counts that element's sites, in the structure's order.", "The values with spin–orbit coupling rest on a further run, with no atom moved and the spins started along c. All the others leave it out. A small change in an actinide's spin doesn't show that the coupling matters little.", "The polarisation is averaged over about 0.1 eV.", "A partly filled 5f shell has several states in r²SCAN, and a calculation can end in one that is up to 0.1 eV per atom above the lowest, with another gap and another ranking of the magnetic orders.", "The moments on uranium are the spins alone, without the orbital moment, which opposes the spin and is usually as large or larger. The real moments on uranium, and their order, may be quite different, or they may vanish.", "The ground state's two gaps alone don't show whether spin–orbit coupling has inverted the bands.", "r²SCAN can give a metal moments that are too large, or that the real one lacks, and can choose the wrong order."], "caution": "Some of these results are doubtful; see the notes after them.", "structure": {"cell": {"a": 6.898, "b": 11.937, "c": 6.955, "beta": 109.3}, "sites": [["Na", "2a", 0, 0, 0], ["Na", "4g", 0, 0.3387, 0], ["Li", "2d", 0, 0.5, 0.5], ["U", "4h", 0, 0.1672, 0.5], ["S", "4i", 0.2306, 0, 0.7276], ["S", "8j", 0.2488, 0.3272, 0.727]], "relaxed_in": "r²SCAN", "starting_structure": "a calculated one, made by putting other elements into a structure from the Materials Project or the Crystallography Open Database and relaxing it with the learned potential PET-OMat"}, "values": {"magnetic_order": "ferromagnetic", "kind_of_order_is_decided_in_this_method": false, "net_moment_μB_per_formula_unit": 4.0, "magnetisation_T": 0.17, "site_moments_μB": {"U": 1.93, "S1": -0.06, "S2": -0.07}, "spin_polarisation_at_fermi_level_percent": 100, "whole_band_gap_of_the_insulating_spin_eV": 3.27, "with_spin_orbit": {"sizes_of_spin_moments_μB": {"U": 1.78}, "net_spin_moment_μB_per_formula_unit": 3.76}, "without_it_on_the_same_k_points": {"sizes_of_spin_moments_μB": {"U": 1.93}, "net_spin_moment_μB_per_formula_unit": 4.0}, "list_of_orders": [{"order": "parallel spins", "energy_meV_per_magnetic_atom": 0}, {"order": "spins opposed in none of the U–U pairs at 3.98 Å, none at 3.99 Å and all at 6.95 Å", "energy_meV_per_magnetic_atom": 0.4}, {"order": "spins opposed in none of the U–U pairs at 3.98 Å, all at 3.99 Å and none at 6.95 Å", "energy_meV_per_magnetic_atom": 23}, {"order": "spins opposed in none of the U–U pairs at 3.98 Å, all at 3.99 Å and all at 6.95 Å", "energy_meV_per_magnetic_atom": 23}, {"order": "spins opposed in all of the U–U pairs at 3.98 Å, all at 3.99 Å and half at 6.95 Å", "energy_meV_per_magnetic_atom": 94}]}, "ground_state": {"method": "r²SCAN", "program": "dft", "energy_above_hull_meV_per_atom": 3}, "notes_on_the_results": {"notes": ["By their coarse meshes of k-points, the list's energies can be several meV off.", "The magnetic order is undecided, since the lowest states are too close to rank with confidence. One of them has opposed spins and no net moment, and the values are for another.", "This is the lowest state found from 14 collinear starts. The list's distances and energies, per U, are from rougher runs with fewer k-points, on the structure relaxed from parallel spins. With the full k-points, and relaxed only where that promised a gain, the best other state lies 0.4 meV per U higher. The list leaves out further states, from +23 up.", "It is a half-metal, with its gap in the minority spin. r²SCAN puts the filled 5f levels of uranium too high and the empty ones too low, which can close a gap, and then makes its magnetic order and spin polarisation unreliable.", "The ground state's bands, in r²SCAN, touch or overlap only slightly, and that functional can close a real gap."]}}